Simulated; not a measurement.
{"formula": "Sr6IrSb2", "space_group": "P-62m", "property": "plasma frequency and Fermi velocity", "method": {"name": "r²SCAN+rVV10", "program": "The DFT code and BoltzTraP2 26.3.1", "known_error": "In our tests on 28 metals, its plasma frequencies missed the measured ones by 13% in the median and were mostly too high, most of all in the magnets Fe and FeSn, at 1.7 and 2.6 times the measured."}, "notes": ["BoltzTraP2 interpolated the bands from 480 irreducible k-points. The sums over the Fermi surface are at 300 K, without spin–orbit coupling. The plasma frequency is Drude's, unscreened. All electrons are taken to have one mean free path λ, which isn't calculated. Correlations that make electrons heavier are left out.", "These are the figures of the magnetic order that is given, and can change much with that order.", "The remaining notes are on the crystal's structure and ground state.", "r²SCAN+rVV10 can give a metal moments that are too large, or that the real one lacks, and can choose the wrong order."], "caution": "The crystal's structure or ground state is in some doubt; see the notes after the results.", "structure": {"cell": {"a": 8.65, "c": 4.749}, "sites": [["Sr", "3f", 0.4018, 0, 0], ["Sr", "3g", 0.7585, 0, 0.5], ["Ir", "1a", 0, 0, 0], ["Sb", "2d", "1/3", "2/3", 0.5]], "relaxed_in": "r²SCAN+rVV10", "starting_structure": "a calculated one from the Alexandria database"}, "values": {"plasma_frequency_eV": 0.63, "rms_fermi_velocity_1e5_m_per_s": 1.26, "resistivity_times_mean_free_path_1e-16_ohm_m2": 188, "lowest_plasma_frequency_eV": 0.47, "highest_plasma_frequency_eV": 0.86, "resistivity_times_mean_free_path_along_best_axis_1e-16_ohm_m2": 116, "resistivity_times_mean_free_path_along_worst_axis_1e-16_ohm_m2": 273}, "ground_state": {"method": "r²SCAN+rVV10", "program": "dft", "energy_above_hull_meV_per_atom": 65, "magnetic_order": "antiferromagnetic"}, "notes_on_the_results": {"notes": ["The plasma frequency is 0.47 eV in the ab plane and 0.86 along c, with a root mean square of 0.63. On their own k-mesh, these sums have 0.32 states per eV and atom at the Fermi level.", "The resistivity times λ is 273 × 10⁻¹⁶ Ω m² in the ab plane and 116 along c, with a harmonic mean of 188.", "The remaining notes are on the crystal's structure and ground state.", "The ground state leaves out spin–orbit coupling, which is strong on Ir, and can change or remove the moments, and with them the order and any gap."]}, "run_times": {"this_property": ["r²SCAN+rVV10 single point with band energies, 9 runs (18 atoms, 6×6×6 k-mesh, spin-polarised): from 61 s (bands at 40 k-points) to 4.0 min (bands at 320 k-points) on 16 vCPUs (AMD EPYC), summing to 23 min.", "BoltzTraP2, band interpolation and Boltzmann transport, 5 runs (18 atoms): from 2 s (10 bands, 21 irreducible k-points) to 4 s (10 bands, 480 irreducible k-points) on 4 vCPUs (AMD EPYC), summing to 14 s.", "Together these used 6.3 vCPU-hours."]}}